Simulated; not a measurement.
{"material": "amorphous Si₄₃Al₃₄B₂₃ oxide", "family": "silicate glasses and oxynitrides", "design": {"base": "Si", "second": "Al", "second_percent": 34, "third": "B", "third_percent": 23, "fourth": null, "fourth_percent": 0, "nitrogen": 0}, "nominal_atomic_percent": {"Al": 12.52, "B": 8.47, "O": 63.17, "Si": 15.84}, "method": "One cell of this glass, which learned potentials quenched from the melt and DFT then relaxed. One cell's values scatter about the glass's. Springs kept the hot anions from pairing. So fast a quench leaves more disorder than a real glass has, and the composition may really crystallise or unmix. VASP then calculated the cells in r²SCAN+rVV10 at one k-point, without spin. A cell counts as relaxed if no force is over 0.15 eV/Å. A learned potential proposes how the ions follow a strain or a field, and directions in which it slides are pinned. That can leave one cell's modulus a fifth too high. The moduli are Voigt's averages, an upper bound. Neighbours are counted within 1.32 times the cation's usual distance to its three nearest anions, and their means are over the cations. The mean bond length averages each kind of bond's median. The formation energy is from the elements' crystals and molecules, whose runs had their own cutoff and k-meshes, with no correction. The electrons' responses are plain r²SCAN's. The spectrum is of independent electrons on a finer mesh, with the empty bands raised by HSE06's shift. Tauc's line is fitted where α is 30,000 to 200,000 per cm, and no gap is given where it ends well below the cells' lowest transitions. The index is at 633 nm, from ε∞ in a finite field, with that spectrum's dispersion.", "check_against_measurements": {"summary": "Against measurements on dense films and bulk glasses of oxides and oxynitrides, this method's mean error, and its root-mean-square error in a change, were: density 1% low and 5% (45 cases); Young's modulus 18% low and 21% (29 cases); index 1% high and 3% (34 cases); dielectric constant κ 3% low and 37% (76 cases); Tauc gap 13% low and 23% (31 cases, and 1 with no value). Over amorphous materials of all sorts, they were 1% high and 2% for 50 bond lengths, and 1% high and 13% for 53 coordination numbers. No formation energy or thermal conductivity was compared.", "properties": {"density": {"bar": "met", "least_change_taken_as_resolved": "12%"}, "Young's modulus": {"bar": "missed, with an error in a change of 21% (23% among films), against a bar of 11% and 64% for predicting no change", "least_change_taken_as_resolved": "26%"}, "refractive index": {"bar": "missed, with an error in a change of 4.1% among films, against a bar of 3.5% and 19% for predicting no change", "least_change_taken_as_resolved": "7%"}, "dielectric constant κ": {"bar": "missed, with an error in a change of 37% (45% among films), against a bar of 15% and 90% for predicting no change", "least_change_taken_as_resolved": "57%"}, "Tauc gap": {"bar": "missed, with an error in a change of 23%, against a bar of 9% and 39% for predicting no change", "least_change_taken_as_resolved": "26%"}, "mean bond length": {"bar": "missed, with an error in a change of 2.7% among films, against a bar of 2% and 22% for predicting no change", "least_change_taken_as_resolved": "4%"}, "mean coordination number": {"bar": "missed, with an error in a change of 13% (15% among films), against a bar of 10% and 69% for predicting no change", "least_change_taken_as_resolved": "17%"}}}, "atoms_in_the_cell": {"Al": 12, "B": 8, "O": 62, "Si": 16}, "density_g_per_cm3": 2.395, "youngs_modulus_gpa": 65.315, "mean_coordination": 3.833, "mean_bond_length_angstrom": 1.631, "formation_energy_ev_per_atom": -2.909, "static_dielectric_constant": 4.847, "refractive_index": 1.523, "tauc_gap_ev": 6.836, "bulk_modulus_gpa": 38.907, "shear_modulus_gpa": 26.764, "electronic_dielectric_constant": 2.291, "hse06_gap_between_levels_at_gamma_ev": 6.318, "failures": [], "structure_from_the_learned_potential": {"cubic_cell_side_angstrom": 10.898, "positions_angstrom": {"Al": [[3.496, 4.529, 10.279], [0.033, 9.654, 10.847], [10.074, 7.034, 2.734], [4.383, 6.052, 1.879], [9.371, 5.463, 0.184], [1.255, 5.677, 1.471], [2.177, 2.622, 7.5], [6.394, 5.437, 10.379], [4.24, 7.079, 5.745], [7.475, 3.11, 1.151], [4.448, 1.85, 5.696], [6.296, 0.559, 10.564]], "B": [[4.426, 3.875, 3.645], [2.312, 3.176, 4.944], [8.283, 4.028, 6.87], [3.887, 8.573, 8.257], [0.545, 9.407, 3.269], [0.77, 0.99, 0.626], [9.042, 8.505, 9.292], [9.078, 1.904, 3.604]], "O": [[8.825, 7.22, 8.983], [8.406, 3.014, 7.798], [2.084, 0.756, 0.308], [6.872, 1.53, 0.946], [3.133, 7.749, 7.328], [10.166, 2.164, 2.863], [0.438, 10.381, 4.246], [5.712, 4.001, 4.07], [3.609, 2.87, 4.331], [6.764, 1.364, 9.094], [9.132, 1.027, 4.637], [1.829, 5.102, 10.632], [5.074, 8.523, 5.38], [7.154, 3.778, 10.209], [0.837, 4.102, 2.047], [0.695, 8.816, 7.351], [7.998, 3.826, 5.552], [9.14, 9.434, 5.47], [7.741, 6.223, 0.44], [6.137, 9.67, 10.647], [3.848, 4.615, 2.717], [4.276, 0.159, 5.869], [10.223, 4.913, 9.711], [3.887, 3.095, 6.914], [6.463, 6.241, 8.835], [1.068, 6.618, 6.01], [9.386, 8.936, 10.469], [4.753, 5.497, 0.195], [1.072, 6.545, 8.626], [5.845, 6.865, 2.345], [0.017, 0.005, 1.138], [3.128, 6.677, 4.492], [3.719, 8.548, 9.598], [3.838, 9.129, 1.141], [0.264, 10.52, 9.307], [6.831, 10.206, 6.467], [1.29, 3.899, 8.24], [8.473, 5.319, 7.262], [0.241, 2.23, 0.385], [7.872, 2.566, 3.344], [6.047, 3.738, 7.917], [7.52, 7.708, 6.815], [10.529, 6.389, 1.122], [0.697, 6.317, 3.39], [3.799, 5.002, 8.658], [1.872, 2.226, 5.789], [1.764, 4.389, 4.799], [3.69, 2.842, 10.552], [9.187, 3.844, 1.098], [8.471, 6.408, 2.976], [9.071, 9.437, 8.072], [2.555, 1.372, 8.63], [4.369, 0.318, 10.324], [4.894, 5.601, 6.364], [1.823, 9.109, 2.84], [10.592, 0.258, 6.694], [6.149, 1.919, 5.413], [1.311, 8.538, 0.294], [6.718, 4.513, 1.836], [4.815, 9.402, 7.792], [2.73, 6.819, 1.639], [10.342, 8.717, 2.896]], "Si": [[6.919, 3.053, 4.629], [1.684, 6.003, 4.632], [7.201, 6.045, 2.077], [5.234, 9.847, 6.264], [10.733, 10.079, 7.877], [7.747, 6.562, 7.943], [3.103, 1.412, 10.134], [10.588, 3.113, 1.61], [8.062, 9.204, 6.633], [4.682, 4.458, 7.462], [10.089, 10.746, 5.182], [4.536, 9.552, 10.644], [1.455, 7.402, 7.352], [2.384, 8.472, 1.462], [7.109, 2.88, 8.784], [0.839, 5.049, 9.247]]}}, "structure_relaxed_by_dft": {"cubic_cell_side_angstrom": 10.868, "positions_angstrom": {"Al": [[3.484, 4.524, 10.248], [0.018, 9.62, 10.85], [10.04, 7.025, 2.725], [4.367, 6.033, 1.873], [9.336, 5.452, 0.184], [1.25, 5.677, 1.462], [2.16, 2.596, 7.477], [6.379, 5.411, 10.354], [4.235, 7.056, 5.716], [7.468, 3.087, 1.173], [4.428, 1.845, 5.673], [6.302, 0.539, 10.521]], "B": [[4.391, 3.857, 3.626], [2.275, 3.159, 4.923], [8.278, 4.026, 6.832], [3.88, 8.533, 8.229], [0.546, 9.398, 3.264], [0.777, 0.988, 0.634], [9.008, 8.488, 9.287], [9.053, 1.903, 3.592]], "O": [[8.809, 7.204, 8.961], [8.399, 3.016, 7.766], [2.097, 0.766, 0.327], [6.898, 1.5, 0.931], [3.124, 7.719, 7.299], [10.145, 2.164, 2.856], [0.44, 10.371, 4.248], [5.679, 3.994, 4.056], [3.581, 2.858, 4.319], [6.762, 1.345, 9.053], [9.106, 1.047, 4.643], [1.818, 5.085, 10.604], [5.063, 8.504, 5.351], [7.145, 3.763, 10.178], [0.848, 4.097, 2.04], [0.692, 8.801, 7.346], [7.977, 3.817, 5.516], [9.129, 9.419, 5.471], [7.716, 6.216, 0.443], [6.141, 9.624, 10.601], [3.821, 4.585, 2.68], [4.239, 0.161, 5.869], [10.179, 4.891, 9.682], [3.86, 3.085, 6.89], [6.453, 6.207, 8.808], [1.054, 6.603, 5.994], [9.337, 8.925, 10.468], [4.741, 5.486, 0.194], [1.066, 6.527, 8.609], [5.819, 6.848, 2.355], [0.027, 0.005, 1.164], [3.121, 6.642, 4.472], [3.709, 8.513, 9.573], [3.845, 9.112, 1.145], [0.266, 10.49, 9.319], [6.812, 10.198, 6.453], [1.286, 3.877, 8.219], [8.474, 5.322, 7.212], [0.233, 2.223, 0.374], [7.84, 2.556, 3.31], [6.03, 3.71, 7.883], [7.493, 7.699, 6.801], [10.495, 6.379, 1.114], [0.689, 6.314, 3.372], [3.788, 5.0, 8.632], [1.831, 2.214, 5.773], [1.734, 4.376, 4.776], [3.702, 2.837, 10.506], [9.163, 3.84, 1.1], [8.449, 6.379, 2.985], [9.039, 9.424, 8.065], [2.546, 1.348, 8.605], [4.377, 0.312, 10.293], [4.893, 5.584, 6.338], [1.831, 9.101, 2.841], [10.571, 0.278, 6.704], [6.126, 1.905, 5.383], [1.312, 8.517, 0.301], [6.695, 4.497, 1.823], [4.815, 9.359, 7.768], [2.725, 6.803, 1.642], [10.316, 8.706, 2.879]], "Si": [[6.892, 3.046, 4.603], [1.668, 5.987, 4.615], [7.177, 6.03, 2.081], [5.217, 9.825, 6.241], [10.705, 10.063, 7.883], [7.734, 6.543, 7.916], [3.11, 1.402, 10.105], [10.567, 3.11, 1.605], [8.039, 9.193, 6.624], [4.669, 4.444, 7.439], [10.069, 10.739, 5.19], [4.537, 9.514, 10.611], [1.448, 7.385, 7.336], [2.39, 8.455, 1.468], [7.104, 2.865, 8.751], [0.826, 5.03, 9.222]]}}, "run_times": ["melt and quench on the learned potential PET-MAD-S 1.6 (with VASP's single points, to correct its pressure), 6 runs (98 to 103 atoms): 6,597 to 8,517 s each on 4 vCPUs (AMD EPYC).", "r²SCAN+rVV10 relaxation in VASP, 6 runs (98 to 103 atoms): 211 to 721 s each on 16 vCPUs (AMD EPYC, Intel Xeon).", "r²SCAN response to a field in VASP, 4 runs (98 to 103 atoms): 1,312 to 2,257 s each on 16 vCPUs (AMD EPYC).", "r²SCAN response to a field in VASP (again, by damped steps, as the Born charges had missed their sum rule), 2 runs (98 to 103 atoms): 986 to 1,503 s each on 16 vCPUs (Intel Xeon).", "r²SCAN+rVV10 force constants in VASP, 4 runs (98 to 103 atoms): 525 to 1,121 s each on 16 vCPUs (AMD EPYC, Intel Xeon).", "r²SCAN+rVV10 elastic constants in VASP, 6 runs (98 to 103 atoms): 808 to 967 s each on 16 vCPUs (AMD EPYC, Intel Xeon).", "HSE06 levels in VASP, 4 runs (98 to 103 atoms): 138 to 251 s each on 16 vCPUs (AMD EPYC).", "r²SCAN optical spectrum in VASP, 4 runs (98 to 103 atoms): 638 to 827 s each on 16 vCPUs (AMD EPYC)."]}